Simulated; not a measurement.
{"formula": "TlPu2F8", "space_group": "C2/m", "property": "relaxed structure and formation energy", "method": {"name": "r²SCAN+U (U = 1 eV on Pu)", "program": "dft", "known_error": "On 18 oxides and halides of Np and Pu in our tests, each left out of the fit of its elements' energies, it missed measured formation enthalpies by 0.04 eV per atom on average, but, partly against estimated enthalpies, it put some halides 0.05 to 0.27 too low."}, "notes": ["A learned potential took the relaxation's first steps, and DFT finished it. No distortion of lower symmetry was looked for, except any that an order of spins or orbitals brings, so the crystal may be unstable against one.", "The values with spin–orbit coupling rest on a further run, with no atom moved and the spins started along c. All the others leave it out.", "The hull is built from a list of measured and predicted phases of these elements, in the same method. Most of those were relaxed by a learned potential and then loosely by DFT, which in a few left the potential's cell as it was.", "The energies of the metals with a U, and of O₂, F₂ and Cl₂, each have a shift that is fitted to measured formation enthalpies.", "The density takes Pu's mass number as 244.", "The states at the Fermi level are averaged over about 0.1 eV.", "A label such as F1 counts that element's sites, in the structure's order.", "The formation energy is relative to hcp Tl, Pu's fitted energy and F₂'s fitted energy.", "Our list of phases has no other structure of this formula, so none was compared.", "The moments on plutonium are the spins alone, without the orbital moment, which opposes the spin and is usually as large or larger. The real moments on plutonium, and their order, may be quite different, or they may vanish. With five 5f electrons plutonium's real moment is about 1 μB at most, and with six it is zero, so a larger spin here doesn't mean a larger real moment.", "Plutonium has no stable isotope, so this crystal is radioactive.", "The formation energy isn't corrected for spin–orbit coupling.", "r²SCAN+U can choose the wrong magnetic order, or give one to a crystal that really has none."], "caution": "Some of these results are doubtful; see the notes after them.", "values": {"formation_energy_eV_per_atom": -3.684, "energy_above_hull_meV_per_atom": 7, "band_gap_eV": 0.0, "states_at_fermi_level_per_eV_per_atom": 0.74, "unenhanced_sommerfeld_coefficient_mJ_per_K2_per_mol_of_atoms": 1.75, "density_g_per_cm3": 8.1, "volume_Å3_per_atom": 15.75, "magnetic_order": "ferromagnetic", "kind_of_order_is_decided_in_this_method": false, "net_moment_μB_per_formula_unit": 9.0, "band_gap_with_spin_orbit_eV": 0.0, "states_at_fermi_level_with_spin_orbit_per_eV_per_atom": 0.75, "dimensions_of_bonding": 3, "is_polar": false, "nearest_neighbours_Å": {"Pu–F": 2.3, "Tl–F": 2.87}, "neighbours": {"Tl": "12 F at 2.87 to 3.17 Å [distorted TlF₁₂ cuboctahedron]", "Pu": "8 F at 2.30 to 2.37 Å", "F1": "2 Pu at 2.31 Å (148° apart) and 1 Tl at 2.94 Å", "F2": "2 Pu at 2.32 Å (114° apart) and 1 Tl at 2.87 Å", "F3": "2 Pu at 2.30 and 2.37 Å (115° apart) and 2 Tl at 2.98 and 3.17 Å"}, "shortest_distances_of_other_pairs_Å": {"Pu–Pu": 3.88}, "lowest_mixture_of_other_formulas": [{"formula": "TlPuF5", "space_group": "P2_1/c", "share_of_atoms": 0.636, "formation_energy_eV_per_atom": -3.383, "structure_is_by_analogy": true}, {"formula": "PuF3", "space_group": "P6_3cm", "share_of_atoms": 0.364, "formation_energy_eV_per_atom": -4.229, "structure_is_by_analogy": true}], "energy_above_that_mixture_meV_per_atom": 7}, "structure": {"cell": {"a": 7.136, "b": 11.044, "c": 4.442, "beta": 98.34}, "sites": [["Tl", "2a", 0, 0, 0], ["Pu", "4h", 0, 0.3244, 0.5], ["F", "4g", 0, 0.2658, 0], ["F", "4i", 0.3959, 0, 0.2424], ["F", "8j", 0.1908, 0.1486, 0.5751]], "relaxed_in": "r²SCAN+U (U = 1 eV on Pu)", "before_relaxation": {"source": "a calculated one from the Alexandria database", "space_group": "C2/m", "cell": {"a": 7.155, "b": 11.245, "c": 4.495, "beta": 96.79}, "sites": [["Tl", "2a", 0, 0, 0], ["Pu", "4h", 0, 0.3257, 0.5], ["F", "4g", 0, 0.2814, 0], ["F", "4i", 0.3944, 0, 0.2531], ["F", "8j", 0.188, 0.1511, 0.5764]]}}, "notes_on_the_results": {"notes": ["Through its 12 F, Tl shares faces with 2 Tl and 4 Pu, edges with 4 Pu, and corners with 4 Pu. Through its 8 F, Pu shares faces with 2 Tl, edges with 2 Tl and 3 Pu, and corners with 2 Tl and 2 Pu.", "The magnetic order is undecided, since the lowest states are too close to rank with confidence.", "An order of the f orbitals strains the crystal by up to 0.6% and shifts atoms by up to 0.03 Å, which is averaged out in the structure that is given.", "Occupations of the f shells' natural orbitals, out of 1 for each spin, with U = 1 eV on Pu: Pu, majority 0.99 × 4, 0.53, 0.09, 0.05 and minority 0.07, 0.04, 0.03 × 4, 0.02. These 5f orbitals are found without spin–orbit coupling, which would mix them, so the real states are combinations of them.", "The electrons with a U may settle in several states, and this is the lowest that a search found in this cell. The orbitals with a U have less symmetry than the starting structure, and the atoms were free to follow.", "Its Fermi level lies about 0.1 eV above a gap of about 1.4 eV, with 1 electron between them for every 11 atoms, and about 0.1 eV below a gap of about 0.6 eV, with 1 hole between them for every 11 atoms.", "The crystal comes out as a metal with its U, which suits insulators: a U favours moments, and an order of charges or orbitals that would open a gap can be missed."]}, "run_times": {"relaxation_and_ground_state": ["The learned potential PET-OMat, first guess at the structure, which DFT may not use (11 atoms): 8 s on 4 vCPUs (Intel Xeon).", "r²SCAN+U single point, 6 runs (11 atoms, spin-polarised): from 27 s (36 k-points, light settings) to 95 s (60 k-points) on 4 vCPUs, summing to 5.8 min.", "r²SCAN+U single point, 22 runs (spin-polarised, light settings): from 19 s (22 atoms, 90 k-points) to 98 s (22 atoms, 100 k-points) on 16 vCPUs, summing to 18 min.", "r²SCAN+U search for the lowest filling of the orbitals, 3 runs (11 atoms, spin-polarised, light settings): from 39 s (18 k-points) to 2.3 min (16 k-points) on 4 vCPUs (Intel Xeon), summing to 4.8 min.", "r²SCAN+U relaxation, 6 runs (spin-polarised): from 2.8 min (11 atoms, 560 k-points, 2 steps) to 12 min (11 atoms, 224 k-points, 14 steps) on 16 vCPUs, summing to 34 min.", "r²SCAN+U single point with band energies, 2 runs (11 atoms, 560 k-points, spin-polarised): 1.8 min (bands at 37 k-points) and 2.2 min (bands at 697 k-points) on 16 vCPUs.", "r²SCAN+U single point with density of states (11 atoms, 120 k-points, 960-point k-mesh for the density of states, spin-polarised): 75 s on 16 vCPUs (Intel Xeon).", "r²SCAN+U+SOC single point with density of states (11 atoms, 120 k-points, 960-point k-mesh for the density of states): 4.5 min on 16 vCPUs (AMD EPYC).", "Together these used 17 vCPU-hours."]}}